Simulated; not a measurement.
{"formula": "SrMgPdZn2", "space_group": "Imm2", "property": "electric field gradients and quadrupole couplings", "method": {"name": "r²SCAN", "program": "our DFT code", "known_error": "In our tests on 74 crystals, 83 quadrupole couplings of various elements lay typically 10% from the measured ones, and within 25% four times in five, though small ones can be far off."}, "notes": ["The gradients are for atoms at rest. Vzz is the tensor's principal value of largest size. A coupling is the size of eQVzz/h, for the isotope's tabulated quadrupole moment Q (Stone, IAEA, INDC(NDS)-0833, 2021). A site's number counts its element's sites in the structure's order.", "The gradient at Pd is what is left of large parts that cancel. In our repeats of gradients over 0.3 × 10²¹ V/m² that passed our other checks, our DFT code's and VASP's sizes differed by over a quarter at 3 of 36 sites of Pd and 12 of 55 of Pt."], "caution": "Some of these results are doubtful; see the notes after them.", "values": {"sites": {"Sr": {"Vzz_1e21_V_per_m2": 3.99, "asymmetry": 0.3, "isotope": "87Sr", "quadrupole_coupling_size_MHz": 29.4, "highest_NQR_line_MHz": 4.87}, "Mg": {"Vzz_1e21_V_per_m2": -0.49, "asymmetry": 0.96, "isotope": "25Mg", "quadrupole_coupling_size_MHz": 2.38, "highest_NQR_line_MHz": 0.632}, "Pd": {"Vzz_1e21_V_per_m2": 5.93, "asymmetry": 0.89, "isotope": "105Pd", "quadrupole_coupling_size_MHz": 94.6, "highest_NQR_line_MHz": 25.5}, "Zn1": {"Vzz_1e21_V_per_m2": -4.22, "asymmetry": 0.06, "Vzz_axis": "along c (towards a neighbouring Pd)", "isotope": "67Zn", "quadrupole_coupling_size_MHz": 12.4, "highest_NQR_line_MHz": 3.73}, "Zn2": {"Vzz_1e21_V_per_m2": 1.67, "asymmetry": 0.86, "Vzz_axis": "along a", "isotope": "67Zn", "quadrupole_coupling_size_MHz": 4.92, "highest_NQR_line_MHz": 1.33}}}, "structure": {"cell": {"a": 4.236, "b": 4.312, "c": 11.665}, "sites": [["Sr", "2a", 0, 0, 0], ["Mg", "2b", 0, 0.5, 0.2423], ["Pd", "2a", 0, 0, 0.6074], ["Zn", "2a", 0, 0, 0.3874], ["Zn", "2b", 0, 0.5, 0.7419]], "relaxed_in": "r²SCAN", "starting_structure": "a calculated one from the Alexandria database"}, "ground_state": {"method": "r²SCAN", "program": "our DFT code", "energy_above_hull_meV_per_atom": 40, "magnetic_order": "none"}, "notes_on_the_results": {"notes": ["At Sr, Mg and Pd, a coarser mesh of k-points may change the gradient by up to a quarter, or by 0.04 × 10²¹ V/m² where it is small.", "Where the asymmetry is near 1, Vzz's sign and axis say little."]}, "run_times": {"this_property": ["Our DFT code, r²SCAN single point with electric field gradients (5 atoms, 3,840 k-points): 20 s on 16 vCPUs (AMD EPYC).", "Our DFT code, r²SCAN single point with electric field gradients (5 atoms, 1,920 k-points): 55 s on 4 vCPUs (Intel Xeon).", "Together these used 9.0 vCPU-minutes."]}}